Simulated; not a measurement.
{"formula": "Zr3Co7Cu2", "space_group": "R-3m", "property": "magnetocrystalline anisotropy and orbital moments", "method": {"name": "r²SCAN with spin–orbit coupling, in the projected form, by second variation, summed by tetrahedra, without the spins' canting", "program": "dft", "known_error": "On 20 ferromagnetic metals in our tests, given their measured structures and orders, it had the measured easy direction for 16 and the anisotropy constant within a factor of two for 10, but another order can reverse its sign. r²SCAN has no unique form for spins that can tilt. On 60 random magnets with small cells, in the DFT code but with smearing, older PAW data and coarser k-meshes, the spin–orbit part in its multicollinear form, which we trust less, differed from the projected form's by a median of 21%, and had the other sign for 6."}, "notes": ["The anisotropy is for 0 K, and includes the dipolar energy. We haven't tested the orbital moments against measurements.", "The remaining notes are on the crystal's structure and ground state.", "r²SCAN puts the magnetic metals Cr, Fe and Co too low in energy beside many of their compounds, so one that has been made can seem unstable, most of all where that element is among its competing phases.", "r²SCAN can give a metal moments that are too large, or that the real one lacks, and can choose the wrong order."], "structure": {"cell": {"a": 4.771, "c": 24.684}, "sites": [["Zr", "3a", 0, 0, 0], ["Zr", "6c", 0, 0, 0.1381], ["Co", "3b", 0, 0, 0.5], ["Co", "18h", 0.1659, 0.8341, 0.2506], ["Cu", "6c", 0, 0, 0.3336]], "relaxed_in": "r²SCAN", "starting_structure": "a calculated one from the Alexandria database"}, "values": {"anisotropy_constant_MJ_per_m3": -0.25, "anisotropy_energy_meV_per_magnetic_atom": -0.036, "easy_plane_at_right_angles_to": "c", "direction_is_clear_of_the_k_point_error": true, "field_that_turns_it_out_of_the_plane_T": 1.4, "spin_magnetisation_T": 0.46, "orbital_moments_μB": {"spins along c": {"Zr1": 0.0, "Zr2": -0.004, "Co1": 0.053, "Co2": 0.064}, "spins along a": {"Zr1": -0.009, "Zr2": -0.016, "Co1": 0.064, "Co2": 0.065}}}, "ground_state": {"method": "r²SCAN", "program": "dft", "energy_above_hull_meV_per_atom": 60, "magnetic_order": "ferrimagnetic"}, "notes_on_the_results": {"notes": ["In the calculated order, spins are parallel out to 2.40 Å, and opposed in all of the Co1–Co2 pairs at 2.49 Å. An element's sites are numbered as they come in the structure. The real crystal's pattern can be another.", "Spin–orbit coupling is added to the collinear state by second variation. In r²SCAN the spin moments within atomic spheres are Zr1 −0.11, Zr2 −0.22, Co1 −1.19, Co2 1.53 μB.", "The spins lie in the plane at right angles to c. Along c they cost 0.0358 meV per magnetic atom more, so K = −0.248 MJ/m³, to within about 0.018 from the k-points and how they are summed.", "In meV per magnetic atom, the energy along a less that along c is made of −0.0154 from spin–orbit coupling in second variation with smearing, +0.0052 from removing the smearing and −0.0256 from the dipolar fields between the atoms (without a sample's shape). Half the change in each element's spin–orbit energy is Zr −0.0192, Co +0.0039, Cu −0.0016. That splits what two elements cause together equally between them, and would add up to the first part if second order were exact.", "Orbital moments are means over a site's atoms, projected on orthogonalised (Löwdin) atomic orbitals, in second variation, and positive where parallel to the atom's spin.", "As a magnet it has no easy axis, and so no magnetic hardness.", "The dipolar part is summed over the spin density of the run without spin–orbit coupling. It leaves out each atom's field on itself, taking an atom to be all the points that lie nearest to it. With touching spheres as the atoms, it would be −0.0240 meV per magnetic atom, in place of −0.0256.", "In its projected form, r²SCAN sees the spin density only along the direction that is being tested, so a tilt of the spins away from that direction has no exchange field. Symmetry lets the spins cant when they lie along some of these directions. The projected form leaves out the energy of that canting, which can exceed the whole anisotropy, and reverse its sign.", "The finest k-mesh has 2,048 points. The directions' energies are summed on it by tetrahedra, which have no smearing but converge more slowly with the k-mesh. The density, the spin and orbital moments and the elements' shares have a Gaussian smearing of 0.1 eV. The PAW data and the cutoff, of 561 eV, are the defaults of the DFT code."]}, "run_times": {"this_property": ["r²SCAN single point (12 atoms, 256 k-points, spin-polarised): 33 s on 4 vCPUs (Intel Xeon).", "NumPy and SciPy, dipolar sum over the spin density: 6 s on 4 vCPUs (Intel Xeon).", "r²SCAN single point with force-theorem magnetic anisotropy, continued from the converged state (12 atoms, 256 k-points, 2,048-point k-mesh for the non-self-consistent bands, spin-polarised): 5.0 min on 4 vCPUs (Intel Xeon).", "Together these used 23 vCPU-minutes."]}}